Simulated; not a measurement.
{"formula": "BaSrTa2O7", "space_group": "Immm", "property": "band gap", "method": {"name": "HSE06, without phonons or spin–orbit coupling, but for the values that name the coupling", "program": "dft", "known_error": "In our tests on 25 oxides of early transition metals to which it gave 2 to 4 eV, HSE06 missed the measured gap, mostly an edge of absorption, by 0.4 eV on average, and was usually too wide."}, "notes": ["The change that spin–orbit coupling makes to the gap is from HSE06 made self-consistent with it.", "Coordinates of k are in the reciprocal axes of the conventional cell."], "values": {"band_gap_eV": 3.74, "gap_type": "indirect", "valence_top_at": "zone-boundary point k = (0.5, 0, 0.5)", "conduction_bottom_at": "zone-boundary point k = (0, 0, 1)", "least_direct_gap_eV": 4.21, "least_direct_gap_at": "Γ", "band_gap_with_spin_orbit_eV": 3.74, "least_direct_gap_with_spin_orbit_eV": 4.16}, "structure": {"cell": {"a": 3.993, "b": 7.838, "c": 20.297}, "sites": [["Ba", "4i", 0, 0, 0.2379], ["Sr", "2a", 0, 0, 0], ["Sr", "2d", 0.5, 0, 0.5], ["Ta", "8l", 0, 0.252, 0.3972], ["O", "4h", 0, 0.2129, 0.5], ["O", "4i", 0, 0, 0.3876], ["O", "4j", 0.5, 0, 0.0794], ["O", "8l", 0, 0.2464, 0.0924], ["O", "8l", 0, 0.2966, 0.3072]], "relaxed_in": "r²SCAN", "starting_structure": "a measured one from the Crystallography Open Database"}, "ground_state": {"method": "r²SCAN", "program": "dft", "energy_above_hull_meV_per_atom": 0, "band_gap_eV": 2.74, "band_gap_with_spin_orbit_eV": 2.73, "magnetic_order": "none"}, "run_times": {"this_property": ["HSE06 single point (22 atoms, 36 k-points): 59 s on 16 vCPUs (AMD EPYC).", "HSE06 single point with band energies (22 atoms, 15 k-points, bands at 3 k-points): 54 s on 16 vCPUs (AMD EPYC).", "HSE06+SOC single point with band energies (22 atoms, 15 k-points, bands at 3 k-points): 3.0 min on 32 vCPUs (AMD EPYC).", "Together these used 2.1 vCPU-hours."]}}